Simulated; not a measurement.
{"formula": "In2AsP", "space_group": "I-42d", "property": "point defect", "of": {"defect": "As vacancy"}, "method": {"name": "HSE06 supercell at one k-point, with the atoms held where r²SCAN+rVV10 left them after a search in PBEsol, and corrected for its size", "program": "VASP 6.6.1, with our DFT code for the band gap and the permittivities, our DFT code for the step to the valence-band top, and pydefect 0.10.1 for the correction", "known_error": "Seven anion vacancies' levels were 0.5 eV from measured ones on average. Any check of this hybrid's levels against measurement, here or in the notes, used r²SCAN's step from the supercell's highest filled level to the valence-band top. None was repeated with the hybrid's own step, which is used here. That step is calculated in our DFT code, and is taken to be the same in VASP."}, "notes": ["Charges from +3 to −3 were calculated, in a supercell of 48 atoms whose images lie 11.2 Å apart. There, at one mean-value k-point, away from Γ, VASP relaxed 19 defect structures with PBEsol, and then, with r²SCAN+rVV10, the best at each charge that the defect held. A relaxation stops, often at its first step in the second functional, once it is predicted to gain under 4 meV more in the first or 8 meV in the second, and that gain is counted. One that runs out of steps may have up to 50 meV left. The size correction (after Kumagai and Oba) uses a static permittivity of 13.9."], "caution": "Some of these results are doubtful; see the notes after them.", "values": {"host_band_gap_eV": 0.91, "stable_charges": [3, 1, -1], "further_charges_may_be_stable": true, "transition_levels": [{"charges": "+3/+1", "above_valence_band_eV": 0.14, "below_conduction_band_eV": 0.77}, {"charges": "+1/-1", "above_valence_band_eV": 0.88, "below_conduction_band_eV": 0.03}]}, "structure": {"cell": {"a": 5.984, "c": 11.958}, "sites": [["In", "8d", 0.2606, 0.25, 0.125], ["As", "4a", 0, 0, 0], ["P", "4b", 0, 0, 0.5]], "relaxed_in": "r²SCAN+rVV10", "starting_structure": "a calculated one from the Alexandria database"}, "ground_state": {"method": "r²SCAN+rVV10", "program": "our DFT code", "energy_above_hull_meV_per_atom": 2, "magnetic_order": "none"}, "notes_on_the_results": {"notes": ["VASP then ran HSE06 on five of the defect's structures and on the perfect cell, with the atoms held. Those are the states that were stable in r²SCAN or might become so, and the hybrid hasn't tested any other charge. The valence-band top is the perfect cell's highest level, moved by HSE06's own step from its k-point to the true top, and the gap of 0.9 eV is HSE06's by our DFT code. The step from the perfect cell's highest filled level to the valence-band top is 0.19 eV, by two HSE06 runs in our DFT code on r²SCAN+rVV10's structures: the perfect supercell at its one k-point, and the crystal's own cell on a k-mesh. Having only one k-point shifts that level, usually downwards through the exact exchange, and counting the step from it cancels that error.", "As the Fermi level rises through the gap, the defect's charge goes from +3 to +1, then −1. (+3/+1) lies 0.14 eV above the valence-band top and 0.77 eV below the conduction-band bottom. It takes more than one electron at once (negative U), and there the charge +2 lies 0.22 eV higher. (+1/−1) lies 0.88 eV above the valence-band top and 0.03 eV below the conduction-band bottom. It takes more than one electron at once, but there the charge 0 lies 0.02 eV higher by a hydrogen-like estimate, so near that a negative U isn't shown.", "Counting from the valence-band top, the study from r²SCAN+rVV10's energies, in the same gap, has (+1/−1) at 0.75 eV.", "At a charge of +3, its 4 nearest In (at first 2.63 Å away) move about 0.5 Å outwards. At a charge of +1, its 4 nearest In (at first 2.63 Å away) move by up to 0.4 Å outwards and 0.5 Å inwards. At a charge of −1, its 4 nearest In (at first 2.63 Å away) move about 0.4 Å inwards.", "That near the valence-band top, and at so high a charge, (+3/+1) may not lie in the gap at all, given the error of the correction for the cell's size.", "The level (+1/−1) lies so near the conduction-band bottom that the charge −1 may not be stable.", "The remaining notes are on the crystal's structure and ground state.", "At its size, the gap in r²SCAN+rVV10 is typically 20 to 40% too narrow, by our tests, and can be under half the real one."]}, "run_times": {"this_property": ["Our DFT code, r²SCAN single point, 2 runs (8 atoms): 8 s (75 k-points) and 11 s (200 k-points) on 4 vCPUs (AMD EPYC).", "Our DFT code, r²SCAN single point with band energies, 3 runs (8 atoms): from 8 s (147 k-points, bands at 3 k-points) to 22 s (147 k-points, bands at 70 k-points) on 4 vCPUs (AMD EPYC), summing to 42 s.", "Our DFT code, HSE06 single point (8 atoms, 75 k-points): 27 s on 16 vCPUs (AMD EPYC).", "Our DFT code, r²SCAN DFPT Γ-point phonons, permittivity and Born charges with their ground state (8 atoms, 200 k-points, further k-points of its own for the field's response): 44 s on 16 vCPUs (AMD EPYC).", "pydefect, finite-size charge corrections, 26 runs: 1 to 3 s each on 4 vCPUs, summing to 52 s.", "Our DFT code, HSE06 single point of the perfect supercell for the step to the valence-band top (48 atoms, 1 k-point): 12 s on 16 vCPUs (Intel Xeon).", "Our DFT code, HSE06 single point with band edges for the step to the valence-band top (8 atoms, 125 k-points): 11 s on 16 vCPUs (Intel Xeon).", "Its runs, timed or not, include those on the perfect crystal, and the semilocal search for the defect's structures."]}}